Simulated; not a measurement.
{"formula": "Mn3AsO8", "space_group": "P6_3mc", "property": "orbital make-up of the electronic states", "method": {"name": "r²SCAN+U (U = 1.7 eV on Mn), with Löwdin's projections of the states", "program": "our DFT code", "known_error": "In our tests on eleven compounds of Cr to Ni, VASP's U, which acts on other orbitals than our DFT code's, gave the d states 1 to 9 points more of the valence edge, in one made the lowest empty state another band's, and moved the d states' centre up by up to 0.4 eV and the anion's p down by up to 0.6 in the five where those were compared, while another choice of orbitals often changes a share by 10 to 60% of itself."}, "notes": ["Our DFT code projects the states on free atoms' orbitals, made orthogonal by Löwdin's method, and our own script averages over energy, so counts and shares are approximate.", "A shell's centre is the mean energy of the middle 80% of its filled states, over all its element's atoms, and its marks are the means around their 10% and 90% points. Its count includes its share of the bonds, so a formally empty shell has one too.", "What a shell has below the lowest energy that is counted, as in the 2s bands of N, O and F, is left out, so its count can be short.", "Energies are from the Fermi level, and states are counted down to −12 eV, or −17 for As 4s. A shell may have gaps between its marks, so its centre is a mean and needn't be a level. Weight in a distant band can pull a mark far out, and the centre too.", "The U lowers the filled states of the shell that it acts on and raises the empty ones, so these figures depend on its size.", "Densities of states are of both spins, and are converged to about 5%, except beside narrow peaks and in dips. Those at the Fermi level are averaged over about 0.1 eV, so beside a steep edge they take in its tail.", "The rest of the states lies in shells that aren't named, such as most elements' outer s, or in no orbital, as between the atoms. Most metals' empty p shells aren't projected on, so their neighbours' counts and shares take in part of that weight.", "The remaining notes are on the crystal's structure and ground state.", "r²SCAN+U can choose the wrong magnetic order, or give one to a crystal that really has none."], "caution": "The crystal's structure or ground state is in some doubt; see the notes after the results.", "structure": {"cell": {"a": 5.759, "c": 8.651}, "sites": [["Mn", "6c", 0.1684, 0.8316, 0], ["As", "2b", "1/3", "2/3", 0.2794], ["O", "2a", 0, 0, 0.0987], ["O", "2b", "1/3", "2/3", 0.894], ["O", "6c", 0.1765, 0.8235, 0.3873], ["O", "6c", 0.4769, 0.5231, 0.1394]], "relaxed_in": "r²SCAN+U (U = 1.7 eV on Mn)", "starting_structure": "a calculated one from the Alexandria database"}, "values": {"filled_shells": {"Mn 3d": {"electrons_per_atom": 4.8, "centre_eV": -5.2, "lower_mark_eV": -7.5, "upper_mark_eV": -2.5}, "As 4s": {"electrons_per_atom": 0.7, "centre_eV": -11.19, "lower_mark_eV": -11.5, "upper_mark_eV": -7.9}, "As 4p": {"electrons_per_atom": 1.1, "centre_eV": -7.27, "lower_mark_eV": -8.4, "upper_mark_eV": -4.4}, "O 2p": {"electrons_per_atom": 4.9, "centre_eV": -4.59, "lower_mark_eV": -7.6, "upper_mark_eV": -2.4}}, "states_at_the_fermi_level_per_eV_per_atom": 0.22, "mean_states_per_eV_per_atom_in_ranges_from_the_fermi_level": {"−1.5 to 0 eV": 0.055, "−0.3 to 0 eV": 0.23, "0 to 0.3 eV": 0.21, "0 to 1.5 eV": 0.28}, "shares_at_the_fermi_level_percent": {"O 2p": 46, "Mn 3d": 46, "As 4p": 2, "As 4s": 1, "the rest": 6}, "states_at_the_fermi_level_per_eV_per_atom_of_its_element": {"Mn 3d": 0.4, "As 4s": 0.016, "As 4p": 0.045, "O 2p": 0.15}}, "ground_state": {"method": "r²SCAN+U", "program": "our DFT code", "energy_above_hull_meV_per_atom": 98, "magnetic_order": "ferromagnetic"}, "notes_on_the_results": {"notes": ["Within 1.5 eV of the Fermi level the density of states, per eV and atom and averaged over about 0.1 eV, is highest (0.82) at the upper end of that range. Unaveraged, it is under 0.002, as in a gap or a very light band, from about −1.72 to −0.47 eV.", "The remaining notes are on the crystal's structure and ground state.", "The electrons with a U may settle in several states, and this is the lowest that a search found in this cell.", "The ground state's Fermi level lies about 0.5 eV above a gap of about 1.3 eV, with 2 electrons between them for every 24 atoms.", "The crystal comes out as a metal with its U, which suits insulators: a U favours moments, and an order of charges or orbitals that would open a gap can be missed."]}, "run_times": {"this_property": ["Our DFT code, r²SCAN+U single point with density of states (24 atoms, 196 k-points, 1,352-point k-mesh for the density of states, spin-polarised): 2.4 min on 16 vCPUs (AMD EPYC)."]}}